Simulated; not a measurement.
{"formula": "La2CoRuO6", "space_group": "P2_1/c", "property": "effective masses", "method": {"name": "r²SCAN+U without spin–orbit coupling or phonons, as the bare bands' conductivity masses, averaged over each edge's carriers at 300 K", "program": "The DFT code and BoltzTraP2 26.3.1"}, "notes": ["A carrier's mass is the harmonic mean over directions.", "The distance to the next band is the least at one k-point, among the states within 0.1 eV of the edge.", "The moments are held in their order, which a real crystal may have lost at 300 K. Another order, even of nearly the same energy, can halve or double a heavy mass.", "Values are capped at 50 mₑ. A heavier mass is only rough, and the interpolation's noise can make it far too light.", "These masses can depend strongly on the U, and with the same U two codes differed by a quarter in one of our tests. Real carriers in such a crystal may hop as small polarons, which are left out.", "Coordinates of k are in the reciprocal axes of the conventional cell.", "The remaining notes are on the crystal's structure and ground state.", "r²SCAN+U can choose the wrong magnetic order, or give one to a crystal that really has none."], "caution": "Some of these results are doubtful; see the notes after them.", "structure": {"cell": {"a": 5.558, "b": 5.769, "c": 9.57, "beta": 125.3}, "sites": [["La", "4e", 0.2661, 0.0538, 0.7495], ["Co", "2a", 0, 0, 0], ["Ru", "2d", 0.5, 0, 0.5], ["O", "4e", 0.1722, 0.02, 0.259], ["O", "4e", 0.25, 0.7028, 0.044], ["O", "4e", 0.3473, 0.2081, 0.0464]], "relaxed_in": "r²SCAN+U (U = 2.3 eV on Co)", "starting_structure": "a calculated one from the Materials Project"}, "values": {"electron_mass_mₑ": 5.4, "electron_masses_by_direction_mₑ": {"at 9° from the normal to the ab plane": 3.4, "along b": 6.0, "at 9° from a": 9.6}, "electron_density_of_states_mass_mₑ": 5.0, "effective_density_of_conduction_states_at_300_K_per_cm3": 2.8e+20, "conduction_bottom_at": "zone-boundary point k = (0.5, 0.5, 0)", "distance_to_the_next_conduction_band_of_its_spin_eV": 0.0, "hole_mass_mₑ": 4.3, "hole_masses_by_direction_mₑ": {"along b": 2.1, "along a": 4.9, "normal to the ab plane": "over 50"}, "hole_density_of_states_mass_mₑ": 6.8, "effective_density_of_valence_states_at_300_K_per_cm3": 4.4e+20, "valence_top_at": "zone-boundary point k = (0.5, 0.5, −0.5)", "distance_to_the_next_valence_band_of_its_spin_eV": 0.5}, "ground_state": {"method": "r²SCAN+U", "program": "dft", "energy_above_hull_meV_per_atom": 0, "magnetic_order": "antiferromagnetic"}, "notes_on_the_results": {"notes": ["The valence band comes within 0.02 eV of its top at the zone-boundary point k = (0.5, 0.5, 0) too.", "Holes, whose edge lies at the zone-boundary point k = (0.5, 0.5, −0.5): 2.07 mₑ along b, 4.89 along a and 400 normal to the ab plane, with a harmonic mean of 4.35. Their band comes within 0.02 eV of that edge at the zone-boundary point k = (0.5, 0.5, 0), where the gap counts as direct. Their density-of-states mass, with all bands and valleys, is 6.80 mₑ. At the edge's own wavevector, the next band of its spin lies 0.58 eV lower. Among the states within 0.1 eV of the edge, that vertical distance falls to about 0.50 eV.", "The gap of these bands, 0.44 eV, is well under HSE06's, 1.86, but HSE06 can overstate the gaps of such compounds, so either may be the nearer.", "The real crystal may be a metal, without these band edges.", "The remaining notes are on the crystal's structure and ground state.", "The crystal has moments on Ru, which has no U, and in our tests on such compounds the gap in r²SCAN+U was typically a third of HSE06's.", "The ground state leaves out spin–orbit coupling, which is strong on Ru, and can change or remove the moments, and with them the order and any gap."], "on_the_method": {"known_error": "We have no test on magnets or on bands as narrow as its electrons' and holes', whose masses depend strongly on the functional and the U, and whose real carriers often hop as small polarons."}}, "run_times": {"this_property": ["r²SCAN+U single point with band energies, 5 runs (20 atoms, 150 k-points, spin-polarised): from 42 s (bands at 101 k-points) to 81 s (bands at 320 k-points) on 16 vCPUs (AMD EPYC), summing to 5.4 min.", "BoltzTraP2, band interpolation and Boltzmann transport (20 atoms, 6 bands, 624 irreducible k-points): 8 s on 4 vCPUs (Intel Xeon).", "Together these used 87 vCPU-minutes."]}}